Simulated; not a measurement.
{"formula": "Na3VB6O13", "space_group": "P2_12_12_1", "property": "the gap and the moments in a hybrid functional", "method": {"name": "a hybrid functional, starting from the crystal as relaxed in r²SCAN", "program": "dft", "settings": {"hybrid": "r2SCAN0"}, "run_in": "r²SCAN0", "as_run": ["The DFT code calculated the crystal as relaxed in r²SCAN, with no atom moved, in r²SCAN0, which has 25% exact exchange at every range, with the rest of exchange and correlation from r²SCAN."], "in_general": "Bands and any moments are made self-consistent in the hybrid from the ground state's magnetic order, with atoms held and without spin–orbit coupling. The less a crystal screens, the more exact exchange it needs. In our tests against 125 nonmagnetic solids' measured gaps, HSE06 was mostly nearer where PBE0 gave under 5 eV, which averaged 0.5 too wide. PBE0 was nearer above. Beyond 6.5 eV both fell short. The DFT code gives the levels and the moments, and our own scripts find the band edges among them."}, "notes": ["The DFT code calculated the crystal as relaxed in r²SCAN, with no atom moved, in r²SCAN0, which has 25% exact exchange at every range, with the rest of exchange and correlation from r²SCAN."], "values": {"band_gap_by_r²SCAN0_in_eV": 6.22}, "structure": {"cell": {"a": 7.657, "b": 10.181, "c": 12.463}, "sites": [["Na", "4a", 0.1306, 0.0046, 0.0196], ["Na", "4a", 0.2326, 0.291, 0.2638], ["Na", "4a", 0.243, 0.7261, 0.2621], ["V", "4a", 0.0502, 0.989, 0.7466], ["B", "4a", 0.0327, 0.6299, 0.0778], ["B", "4a", 0.033, 0.3707, 0.0767], ["B", "4a", 0.094, 0.0014, 0.2741], ["B", "4a", 0.1972, 0.2739, 0.5056], ["B", "4a", 0.1997, 0.7261, 0.5047], ["B", "4a", 0.2258, 0.5015, 0.9424], ["O", "4a", 0.0259, 0.8439, 0.8027], ["O", "4a", 0.0293, 0.1174, 0.3111], ["O", "4a", 0.0436, 0.0992, 0.8432], ["O", "4a", 0.0353, 0.8846, 0.3138], ["O", "4a", 0.1066, 0.8395, 0.497], ["O", "4a", 0.1117, 0.5003, 0.0414], ["O", "4a", 0.1138, 0.1574, 0.4916], ["O", "4a", 0.122, 0.5169, 0.8442], ["O", "4a", 0.1561, 0.3856, 0.4484], ["O", "4a", 0.1663, 0.7285, 0.0761], ["O", "4a", 0.1696, 0.2737, 0.0794], ["O", "4a", 0.1746, 0.6207, 0.4372], ["O", "4a", 0.2243, 0.0013, 0.1978]], "relaxed_in": "r²SCAN", "starting_structure": "a measured one from the Crystallography Open Database"}, "notes_on_the_results": {"notes": ["Band gap (r²SCAN0): 6.22 eV, direct, at Γ. r²SCAN's own gap is 3.85 eV, and direct."]}, "run_times": {"this_calculation": ["r²SCAN0 single point with band energies (92 atoms, 8 k-points, bands at 4 k-points): 4.4 min on 32 vCPUs (Intel Xeon)."]}}